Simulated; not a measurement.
{"formula": "HfZrPd2", "space_group": "Amm2", "property": "relaxed structure and formation energy", "method": {"name": "r²SCAN", "program": "dft", "known_error": "On alloys and other crystals with few anions or none in our tests, it missed measured formation enthalpies by 0.05 eV per atom and volumes by 1.5% on average. Its competing phases and elements may have used any of our builds. Put on one zero, their energies agreed within 0.13 meV per atom in nine of ten, but about one magnetic run in fifty ended in another state."}, "notes": ["A learned potential took the relaxation's first steps, and DFT finished it. No distortion of lower symmetry was looked for, except any that an order of spins or orbitals brings, so the crystal may be unstable against one.", "The values with spin–orbit coupling rest on a further run, with no atom moved. All the others leave it out.", "The hull is built from a list of measured and predicted phases of these elements, in the same method. Most of those were relaxed by a learned potential and then loosely by DFT, which in a few left the potential's cell as it was.", "In our tests the cohesive energies of 22 transition metals missed by 0.4 eV per atom on average, and a compound carries its elements' errors in proportion.", "The states at the Fermi level are averaged over about 0.1 eV.", "A label such as Pd1 counts that element's sites, in the structure's order.", "The formation energy is relative to hcp Hf, ω-Zr (lower in r²SCAN than its usual form) and fcc Pd (ferromagnetic in r²SCAN, unlike the real metal; the moments lower that metal by about 10 meV per Pd atom)."], "structure": {"cell": {"a": 4.345, "b": 3.331, "c": 10.359}, "sites": [["Hf", "2a", 0, 0, 0], ["Zr", "2b", 0.5, 0, 0.2827], ["Pd", "2a", 0, 0, 0.73], ["Pd", "2b", 0.5, 0, 0.5516]], "relaxed_in": "r²SCAN", "before_relaxation": {"source": "a calculated one from the Open Quantum Materials Database", "space_group": "Amm2", "cell": {"a": 4.358, "b": 3.348, "c": 10.358}, "sites": [["Hf", "2a", 0, 0, 0], ["Zr", "2b", 0.5, 0, 0.2839], ["Pd", "2a", 0, 0, 0.7302], ["Pd", "2b", 0.5, 0, 0.552]]}}, "values": {"formation_energy_eV_per_atom": -0.682, "energy_above_hull_meV_per_atom": 0, "cohesive_energy_eV_per_atom": 5.74, "band_gap_eV": 0.0, "states_at_fermi_level_per_eV_per_atom": 0.53, "unenhanced_sommerfeld_coefficient_mJ_per_K2_per_mol_of_atoms": 1.24, "density_g_per_cm3": 10.69, "volume_Å3_per_atom": 18.74, "magnetic_order": "none", "formation_energy_with_spin_orbit_eV_per_atom": -0.683, "band_gap_with_spin_orbit_eV": 0.0, "states_at_fermi_level_with_spin_orbit_per_eV_per_atom": 0.53, "dimensions_of_bonding": 3, "is_polar": true, "nearest_neighbours_Å": {"Hf–Pd": 2.79, "Zr–Pd": 2.79}, "neighbours": {"Hf": "7 Pd (4 at 2.79, 1 at 2.80 and 2 at 2.91 Å), 2 Hf at 3.33 Å and 6 Zr (4 at 3.54 and 2 at 3.65 Å)", "Zr": "7 Pd (5 at 2.79 and 2 at 2.92 Å), 2 Zr at 3.33 Å and 6 Hf (4 at 3.54 and 2 at 3.65 Å)", "Pd1": "4 Zr at 2.79 Å, 3 Hf (1 at 2.80 and 2 at 2.91 Å) and 4 Pd (2 at 2.85 and 2 at 3.33 Å)", "Pd2": "3 Zr (1 at 2.79 and 2 at 2.92 Å), 4 Hf at 2.79 Å and 4 Pd (2 at 2.85 and 2 at 3.33 Å)"}, "lowest_mixture_of_other_formulas": [{"formula": "HfPd", "space_group": "Cmcm", "share_of_atoms": 0.5, "formation_energy_eV_per_atom": -0.684, "structure_is_from": "the Materials Project"}, {"formula": "ZrPd", "space_group": "Cmcm", "share_of_atoms": 0.5, "formation_energy_eV_per_atom": -0.68, "structure_is_from": "the Materials Project"}], "energy_above_that_mixture_meV_per_atom": 0}, "notes_on_the_results": {"notes": ["Another structure of this formula, one built by analogy with a form of HfZrSi₂, in space group Pmc2_1, lies 16 meV per atom above the crystal.", "The relaxed crystal is itself among the listed phases, one from OQMD.", "No lower state came from starting with parallel or opposed spins."]}, "run_times": {"relaxation_and_ground_state": ["The learned potential PET-MAD, first guess at the structure, which DFT may not use (4 atoms): 19 s on 4 vCPUs (AMD EPYC).", "r²SCAN single point, 10 runs: from 6 s (4 atoms, 540 k-points, light settings) to 25 s (8 atoms, 240 k-points, spin-polarised, light settings) on 4 vCPUs (AMD EPYC), summing to 2.4 min.", "r²SCAN single point (8 atoms, 270 k-points, spin-polarised, light settings): 14 s on 16 vCPUs (AMD EPYC).", "r²SCAN relaxation (4 atoms, 480 k-points, 7 steps): 27 s on 4 vCPUs (AMD EPYC).", "r²SCAN relaxation (4 atoms, 3,000 k-points, 6 steps): 31 s on 16 vCPUs (AMD EPYC).", "r²SCAN single point with band energies (4 atoms, 576 k-points, bands at 490 k-points): 38 s on 4 vCPUs (AMD EPYC).", "r²SCAN single point with density of states (4 atoms, 1,944 k-points): 36 s on 4 vCPUs (AMD EPYC).", "r²SCAN+SOC single point with density of states (4 atoms, 1,944 k-points): 33 s on 16 vCPUs (AMD EPYC).", "Together these used 38 vCPU-minutes."]}}